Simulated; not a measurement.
{"formula": "CuSCN", "space_group": "R3m", "property": "core-level binding energy in X-ray photoemission", "of": {"line": "Cu 2p3/2"}, "method": {"name": "HSE06 without the valence electrons' spin–orbit coupling, with a core electron taken out of one atom in a supercell of 64 atoms, and the valence electrons relaxed (ΔSCF)", "program": "dft", "known_error": "In our tests without moments, this calculation in HSE06 put 15 measured lines of elements past Ti too low by 0.4 to 2.8 eV, so only differences between one element's crystals should be set against measurements."}, "notes": ["The hole leaves the supercell charged. The DFT code adds 0.45 eV for its periodic images, with the electrons' permittivity of 3.8 to 6.2 that it gives in r²SCAN.", "Counted from the valence band's top, an energy tells as much of that top as of the atom's charge, and a spectrum that is counted from the Fermi level would lie higher.", "The energies are the calculation's own, with no measured line to set their scale. In the supercell, the DFT code's search for a lower state of the electrons was off. Satellites, vibrations and surfaces are left out.", "The remaining notes are on the crystal's structure and ground state.", "r²SCAN puts Cu's and Ag's filled d levels too high, so such a compound's gap is typically 0.6 to 1.1 eV too narrow, and can close."], "values": {"binding_energy_from_the_valence_band_top_eV": 930.01, "counted_from": "the valence band's top"}, "structure": {"cell": {"a": 3.788, "c": 16.377}, "sites": [["Cu", "3a", 0, 0, 0], ["C", "3a", 0, 0, 0.1862], ["N", "3a", 0, 0, 0.115], ["S", "3a", 0, 0, 0.2876]], "relaxed_in": "r²SCAN", "starting_structure": "a calculated one from the Materials Project"}, "ground_state": {"method": "r²SCAN", "program": "dft", "energy_above_hull_meV_per_atom": 286, "magnetic_order": "none"}, "notes_on_the_results": {"notes": ["The same calculation in plain r²SCAN gives 936.01 eV. Part of that difference is the core's own, and alike in all of the element's crystals.", "The energies include +0.16 eV, by which a finer search of the k-points moves their zero in the ground state's own functional."]}, "run_times": {"this_property": ["HSE06 single point (4 atoms, 64 k-points): 4 s on 16 vCPUs (AMD EPYC).", "r²SCAN DFPT permittivity and Born charges with their ground state (4 atoms, 320 k-points, 320-point k-mesh for the density and further k-points of its own for the field's response): 24 s on 4 vCPUs (AMD EPYC).", "pydefect, image-charge correction: 3 s on 4 vCPUs (AMD EPYC).", "HSE06 ΔSCF core-level binding energy from a ground state and a spin-polarised core-hole run (64 atoms, 4 k-points): 11 min on 16 vCPUs (AMD EPYC).", "r²SCAN single point (4 atoms, 64 k-points): 5 s on 4 vCPUs (AMD EPYC).", "r²SCAN ΔSCF core-level binding energy from a ground state and a spin-polarised core-hole run (64 atoms, 4 k-points): 44 s on 16 vCPUs (AMD EPYC).", "Together these used 3.2 vCPU-hours."]}}